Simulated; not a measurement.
{"formula": "VOF2", "space_group": "P1", "property": "relaxed structure and formation energy", "method": {"name": "r²SCAN+U (U = 1 eV on V)", "program": "dft", "known_error": "On oxides and halides with a U in our tests, it missed measured formation enthalpies by 0.03 eV per atom and volumes by 1% on average. Its competing phases and elements may have used any of our builds. Put on one zero, their energies agreed within 0.13 meV per atom in nine of ten, but about one magnetic run in fifty ended in another state."}, "notes": ["The hull is built from a list of measured and predicted phases of these elements, in the same method. Most of those were relaxed by a learned potential and then loosely by DFT, which in a few left the potential's cell as it was.", "The energies of the metals with a U, and of O₂, F₂ and Cl₂, each have a shift that is fitted to measured formation enthalpies.", "In our tests on fluorides of Cr and Co, the method favoured the metal's higher valence by about 0.2 eV per metal atom, which bears on the energy above the hull.", "A label such as V1 counts that element's sites, in the structure's order.", "The formation energy is relative to V's fitted energy, O₂'s fitted energy and F₂'s fitted energy.", "In our tests on five chlorides and bromides, the gap in r²SCAN with a U was up to 1.5 eV too narrow. We have tested no fluoride, whose gap may be several eV too narrow.", "r²SCAN+U can choose the wrong magnetic order, or give one to a crystal that really has none."], "caution": "Some of these results are doubtful; see the notes after them.", "values": {"formation_energy_eV_per_atom": -2.855, "energy_above_hull_meV_per_atom": 26, "band_gap_eV": 1.31, "gap_is_direct": true, "least_direct_gap_eV": 1.31, "density_g_per_cm3": 3.5, "volume_Å3_per_atom": 12.46, "magnetic_order": "ferromagnetic", "kind_of_order_is_decided_in_this_method": false, "net_moment_μB_per_formula_unit": 1.0, "dimensions_of_bonding": 3, "is_polar": true, "nearest_neighbours_Å": {"V–O": 1.63, "V–F": 1.88}, "neighbours": {"V1 and V4": "2 O (1 at 1.64 to 1.65 and 1 at 1.91 to 1.92 Å) and 4 F at 1.92 to 2.03 Å [VO₂F₄ octahedron, uneven bonds, angles 82 to 98°]", "V2 and V5": "2 O (1 at 1.64 to 1.65 and 1 at 2.07 to 2.09 Å) and 4 F at 1.88 to 1.98 Å [VO₂F₄ octahedron, uneven bonds, angles 81 to 99°]", "V3": "2 O at 1.63 Å (104° apart) and 4 F at 1.90 to 2.09 Å [VO₂F₄ octahedron, uneven bonds, angles 75 to 104°]", "V6": "4 F (3 at 1.91 and 1 at 1.92 Å) and 2 O at 1.95 and 1.96 Å [VF₄O₂ octahedron]", "O1, O2, O3, O4, O5 and O6": "2 V (1 at 1.63 to 1.65 and 1 at 1.91 to 2.09 Å) (151 to 162° apart)", "F1, F2, F3, F4, F5, F6, F7, F8, F9, F11 and F12": "2 V at 1.88 to 2.09 Å (142 to 165° apart)", "F10": "2 V at 1.91 and 1.96 Å (139° apart)"}, "shortest_distances_of_other_pairs_Å": {"V–V": 3.46}, "lowest_mixture_of_other_formulas": [{"formula": "V4O5F7", "space_group": "P1", "share_of_atoms": 0.5, "formation_energy_eV_per_atom": -2.772, "structure_is_from": "the Materials Project"}, {"formula": "V4O3F9", "space_group": "P1", "share_of_atoms": 0.5, "formation_energy_eV_per_atom": -2.96, "structure_is_from": "the Materials Project"}], "energy_above_that_mixture_meV_per_atom": 11}, "measured": ["Measured on VOF2 (phase not stated): density 3.396 g/cm³ (293 K, pycnometry)."], "structure": {"cell": {"a": 5.116, "b": 5.136, "c": 13.096, "alpha": 90.02, "beta": 89.56, "gamma": 60.37}, "sites": [["V", "1a", 0, 0, 0], ["V", "1a", 0.0131, 0.9737, 0.5094], ["V", "1a", 0.3789, 0.2572, 0.3376], ["V", "1a", 0.4001, 0.3193, 0.8338], ["V", "1a", 0.6898, 0.6254, 0.1654], ["V", "1a", 0.7045, 0.6499, 0.6717], ["O", "1a", 0.283, 0.0785, 0.4193], ["O", "1a", 0.592, 0.9988, 0.2552], ["O", "1a", 0.602, 0.3979, 0.7552], ["O", "1a", 0.7159, 0.0682, 0.9249], ["O", "1a", 0.782, 0.3332, 0.0911], ["O", "1a", 0.8016, 0.9065, 0.5878], ["F", "1a", 0.0181, 0.411, 0.2618], ["F", "1a", 0.0208, 0.5832, 0.7629], ["F", "1a", 0.1122, 0.6591, 0.4164], ["F", "1a", 0.1281, 0.2372, 0.9233], ["F", "1a", 0.3033, 0.6461, 0.9278], ["F", "1a", 0.3565, 0.9147, 0.0889], ["F", "1a", 0.3838, 0.7185, 0.582], ["F", "1a", 0.4299, 0.5763, 0.2574], ["F", "1a", 0.43, 0.9828, 0.7556], ["F", "1a", 0.6921, 0.2496, 0.4184], ["F", "1a", 0.9575, 0.7372, 0.0941], ["F", "1a", 0.9737, 0.3196, 0.5882]], "relaxed_in": "r²SCAN+U (U = 1 eV on V)", "before_relaxation": {"source": "a calculated one from the Materials Project", "space_group": "P1", "cell": {"a": 5.079, "b": 5.093, "c": 13.09, "alpha": 89.91, "beta": 89.44, "gamma": 60.49}, "sites": [["V", "1a", 0, 0, 0], ["V", "1a", 0.0162, 0.9698, 0.5077], ["V", "1a", 0.3795, 0.2533, 0.3363], ["V", "1a", 0.4038, 0.315, 0.8337], ["V", "1a", 0.6885, 0.6243, 0.1649], ["V", "1a", 0.707, 0.6466, 0.6707], ["O", "1a", 0.2876, 0.0648, 0.419], ["O", "1a", 0.6019, 0.9907, 0.2538], ["O", "1a", 0.6103, 0.3966, 0.7531], ["O", "1a", 0.712, 0.0672, 0.9223], ["O", "1a", 0.7764, 0.3273, 0.0888], ["O", "1a", 0.7988, 0.9011, 0.588], ["F", "1a", 0.0189, 0.3952, 0.2604], ["F", "1a", 0.0237, 0.5859, 0.7607], ["F", "1a", 0.1051, 0.6508, 0.4157], ["F", "1a", 0.1208, 0.2446, 0.9212], ["F", "1a", 0.3082, 0.6489, 0.9248], ["F", "1a", 0.3559, 0.9197, 0.0872], ["F", "1a", 0.3854, 0.7084, 0.5819], ["F", "1a", 0.4216, 0.5759, 0.2571], ["F", "1a", 0.4268, 0.9825, 0.7537], ["F", "1a", 0.6909, 0.2508, 0.4182], ["F", "1a", 0.9663, 0.7248, 0.0913], ["F", "1a", 0.9787, 0.3151, 0.5875]]}}, "notes_on_the_results": {"notes": ["DFT reaches this structure both by itself and after a learned potential has taken the relaxation's first steps. No distortion of lower symmetry was looked for, except any that an order of spins or orbitals brings, so the crystal may be unstable against one.", "Through its 2 O and 4 F, each V shares corners with 6 V (V–O/F–V 139 to 165°).", "The crystal lies 26 meV per atom above another structure of this formula, one from our own calculations in space group Cc. That structure has a formation energy of −2.880 eV per atom and 12.3 Å³ per atom, and is listed with 8 atoms in its primitive cell. On its own mesh of k-points, that structure's gap is 1.3 eV in r²SCAN+U (a full calculation may find another magnetic order, and a gap that differs by about 1 eV).", "The magnetic order is undecided, since the lowest states are too close to rank with confidence.", "Occupations of the d shells' natural orbitals, out of 1 for each spin, with U = 1 eV on V: V1, majority 0.95, 0.37, 0.32, 0.27, 0.22 and minority 0.29, 0.21, 0.19, 0.18, 0.09; V2, majority 0.98, 0.36, 0.34, 0.30, 0.19 and minority 0.29, 0.19, 0.18 × 2, 0.08; V3, majority 0.38, 0.34, 0.31, 0.28, 0.26 and minority 0.37, 0.34, 0.30, 0.27, 0.25; V4, majority 0.94, 0.36, 0.35, 0.31, 0.21 and minority 0.29, 0.20, 0.19, 0.18, 0.08. Other sites are left out.", "The electrons with a U may settle in several states, and this is the lowest that a search found in this cell.", "The band gap is direct, at the zone-boundary point k = (0.5, 0.5, 0.5). Both edges of the gap belong to the majority spin. The valence bands are as high at the zone-boundary point k = (0.5, 0.5, 0), to within 0.01 eV. The conduction bands are as low at a point near k = (0.39, 0.33, 0.36), to within 0.01 eV. Here k is in the reciprocal axes of the conventional cell."]}, "run_times": {"relaxation_and_ground_state": ["The learned potential PET-OMat, first guess at the structure, which DFT may not use (24 atoms): 13 s on 4 vCPUs (AMD EPYC).", "r²SCAN+U single point, 61 runs (spin-polarised): from 11 s (24 atoms, 24 k-points, light settings) to 74 s (24 atoms, 140 k-points) on 16 vCPUs (AMD EPYC), summing to 32 min.", "r²SCAN+U single point (24 atoms, 40 k-points, light settings): 25 s on 4 vCPUs (AMD EPYC).", "r²SCAN+U search for the lowest filling of the orbitals, 3 runs (24 atoms, 9 k-points, spin-polarised, light settings): 28 s to 2.5 min each on 4 vCPUs (AMD EPYC), summing to 5.2 min.", "r²SCAN+U relaxation, 10 runs (spin-polarised): from 40 s (24 atoms, 40 k-points, 6 steps) to 2.6 min (48 atoms, 20 k-points, 8 steps) on 16 vCPUs (AMD EPYC), summing to 11 min.", "r²SCAN+U single point with band energies, 2 runs (24 atoms, 140 k-points, spin-polarised): 69 s (bands at 66 k-points) and 81 s (bands at 133 k-points) on 16 vCPUs (AMD EPYC).", "Together these used 13 vCPU-hours."]}}